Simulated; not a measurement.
{"formula": "HfNbMo6", "space_group": "Amm2", "property": "optical response and colour of a metal", "method": {"name": "r²SCAN", "program": "dft", "known_error": "In our tests on 21 metals, its reflectance near 633 nm missed the measured one by 4 percentage points in the median, but by 19 to 28 in copper, TiN and AuAl₂, and in an earlier test by 38 in VN."}, "notes": ["The spectrum is that of independent particles, without local fields or spin–orbit coupling. The free electrons' damping isn't calculated, but taken as 0.1 eV. The transitions between bands are smeared by 0.1 eV, and their lifetimes, which would smooth peaks and dips, are left out.", "A reflectance is a flat surface's at normal incidence, and the colour is that of its mirror reflection in daylight. They and ε are means over polarisations. The film is free-standing and has that mean ε, and the sunlight is AM1.5G. The sphere is far smaller than the wavelength, and a value for a range is a mean over photon energy.", "The lowest plasmon is taken as the first energy at which ε₁ rises through zero with an ε₂ under 2, or under 5 if that zero is sharp. The strongest peak of energy loss can lie far higher. Over 8 eV ε₁ often grazes zero, so the plasmon can be many eV wide, and another zero could have counted. Its energy hasn't been tested against measurement."], "values": {"unscreened_plasma_energy_of_free_electrons_eV": 6.88, "least_unscreened_plasma_energy_over_polarisations_eV": 6.63, "polarisation_of_plasmon_and_onset": "none, as they are those of the mean ε", "lowest_plasmon_eV": 11.12, "interband_onset_eV": null, "reflectance_percent": {"450 nm": 59, "550 nm": 61, "633 nm": 60, "650 nm": 61}, "permittivity_at_633_nm": {"ε1": -2.5, "ε2": 27}, "interband_ε2": {"0.5 eV": 73, "0.75 eV": 44, "1 eV": 41, "1.25 eV": 39, "1.5 eV": 32, "2 eV": 27, "3 eV": 20, "5 eV": 15}, "plasmonic_quality_−ε1/ε2_at_633_nm": 0.09, "colour_CIELAB": {"L*": 82, "a*": -1, "b*": 2, "C*": 2}, "sunlight_absorbed_by_an_opaque_piece_percent": 32, "daylight_through_a_10_nm_film_percent": 15, "width_of_hyperbolic_range_eV": 0.0, "absorption_of_a_small_sphere_in_water_um2_per_um3": {"400 to 700 nm": 11, "700 to 1350 nm": 3.6}, "mean_interband_ε2_from_800_to_2500_nm": 42}, "structure": {"cell": {"a": 4.513, "b": 6.413, "c": 9.066}, "sites": [["Hf", "2a", 0, 0, 0], ["Nb", "2b", 0.5, 0, 0.2491], ["Mo", "2a", 0, 0, 0.4999], ["Mo", "2b", 0.5, 0, 0.7505], ["Mo", "4d", 0, 0.247, 0.7501], ["Mo", "4e", 0.5, 0.2428, 0.4996]], "relaxed_in": "r²SCAN", "starting_structure": "a calculated one from the Alexandria database"}, "ground_state": {"method": "r²SCAN", "program": "dft", "energy_above_hull_meV_per_atom": 54, "magnetic_order": "none"}, "notes_on_the_results": {"notes": ["The free electrons' plasma energy is 6.88 eV (6.6 along a, 7.3 along b and 6.7 along c). With the transitions between bands, the lowest plasmon lies at 11.12 eV, where the mean ε₁ rises through zero and ε₂, with the free electrons' part, is 0.84.", "The mean ε₂ of the transitions between bands is already over 1 at 0.3 eV, the lowest energy that is looked at, so no onset is given. A clear window, in which it stays under 1 just above the plasmon, is looked for only where the plasmon lies under 5 eV.", "At 633 nm, depending on the polarisation, it reflects 61% along a, 61% along b and 58% along c, a contrast of 3 points.", "The absorption of a small sphere of it in water has no strong, clear peak between 0.5 and 5 eV, but rises to 30 μm² per μm³ by 5 eV. The sphere's plasmon needs ε₁ near −3.5 and a small ε₂.", "From 1.98 eV to 2.15 eV, ε₁ is negative for one polarisation and positive for another, and that is the widest of several such stretches. But to count as hyperbolic it has to be larger in size than ε₂ in both, and no such range is 0.05 eV wide. Within that stretch it comes nearest at 2.08 eV, where ε is −2.2 + 28i along a, −2.3 + 28i along b and 0.70 + 28i along c."]}, "run_times": {"this_property": ["r²SCAN single point with independent-particle optics (8 atoms, 480 k-points, 240-point k-mesh for the optics, 143 bands, k·p interpolation between the k-points): 2.6 min on 4 vCPUs (AMD EPYC)."]}}